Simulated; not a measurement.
{"formula": "CaGeF", "space_group": "R-3m", "property": "lattice thermal conductivity", "of": {"temperature_K": 300}, "method": {"name": "the phonons' Boltzmann equation with three-phonon, four-phonon and isotope scattering, and wave-like tunnelling between branches, on forces from r²SCAN", "program": "The DFT code, phono3py 4.13 and FourPhonon 1.3, with our own scripts for the force constants", "known_error": "In our test of r²SCAN near 300 K on 44 crystals that are bonded in three dimensions, it lay typically 13% above single crystals' measured values and 50% above polycrystals', and one in ten was off by a factor of 2."}, "notes": ["The crystal is taken as perfectly ordered, and any mixing of its elements on one kind of site, as in a solid solution, would usually lower the conductivity, and greatly if their masses differ widely.", "The conductivity is a mean over directions, for the perfect lattice as it is at 0 K, whether or not that survives to this temperature.", "The force constants were fitted to the forces in 124 randomly displaced supercells, with Born charges found by perturbation theory with r²SCAN.", "The strongest bonds set the cubic forces' share, which says little of a loosely held atom.", "The carriers' medians are weighted by the heat that each mode carries, and that of the free path needn't be the product of the other two. These medians follow whichever modes still carry the heat, so more scattering can raise them.", "Branches are counted from the lowest at each wavevector.", "The phonons' mesh has 2,025 wavevectors, and a listed mode's share of the heat is that of all its equivalent wavevectors together. The modes nearest Γ also stand for the longer waves that the mesh misses, so their shares, and those of the lowest frequencies, depend on the mesh.", "Tunnelling between branches is in the conductivity, and is left out of the shares of the heat and of the medians.", "Wavevectors q are in the reciprocal axes of the conventional cell.", "The remaining notes are on the crystal's structure and ground state.", "The gap in r²SCAN is typically 20 to 30% too narrow, by our tests."], "structure": {"cell": {"a": 3.923, "c": 24.754}, "sites": [["Ca", "6c", 0, 0, 0.1038], ["Ge", "6c", 0, 0, 0.3546], ["F", "6c", 0, 0, 0.1978]], "relaxed_in": "r²SCAN", "starting_structure": "a calculated one from the Alexandria database"}, "values": {"conductivity_W_per_m_K": 4.0, "conductivity_by_axis_W_per_m_K": {"a": 4.1, "b": 4.1, "c": 3.9}, "isotopically_pure_conductivity_W_per_m_K": 4.1, "conductivity_in_100_nm_grains_W_per_m_K": 2.9, "conductivity_by_axis_within_one_100_nm_grain_W_per_m_K": {"a": 3.0, "b": 3.0, "c": 2.7}, "frequency_below_which_heat_is_carried_in_100_nm_grains_cm-1": {"50%": 80, "90%": 168}, "percent_of_heat_by_the_lowest_three_branches_in_100_nm_grains": 67, "lattice_thermal_diffusivity_mm2_per_s": 1.9, "isochoric_heat_capacity_MJ_per_m3_K": 2.08, "heat_carriers": {"median_free_path_nm": 20, "median_speed_km_per_s": 2.8, "median_lifetime_ps": 6.3, "percent_of_heat_capacity_that_carries_half_the_heat": 1.2}, "frequency_below_which_heat_is_carried_cm-1": {"50%": 63, "90%": 151}, "percent_of_heat_by_frequency_cm-1": {"0 to 40": 29, "40 to 60": 18, "60 to 80": 16, "80 to 100": 13, "100 to 120": 7, "120 to 140": 5, "140 to 160": 4, "160 to 180": 2, "180 to 200": 1, "over 200": 5}, "percent_of_heat_by_branch": {"1": 30, "2": 22, "3": 25, "4": 6, "5": 5, "6": 3, "7 to 18": 9}, "modes_that_carry_the_most_heat": [{"branch": 1, "at": "q = (1/15, 0, 1/3)", "equivalent_wavevectors": 6, "frequency_cm-1": 23, "speed_km_per_s": 2.8, "lifetime_ps": 140, "percent_of_heat": 5.3}, {"branch": 3, "at": "q = (0, 1/15, 1/3)", "equivalent_wavevectors": 6, "frequency_cm-1": 43, "speed_km_per_s": 5.3, "lifetime_ps": 27, "percent_of_heat": 3.6}, {"branch": 3, "at": "q = (0, 0, 1/3)", "equivalent_wavevectors": 2, "frequency_cm-1": 24, "speed_km_per_s": 5.3, "lifetime_ps": 98, "percent_of_heat": 3.6}, {"branch": 3, "at": "q = (1/15, 0, 0)", "equivalent_wavevectors": 6, "frequency_cm-1": 37, "speed_km_per_s": 5.6, "lifetime_ps": 17, "percent_of_heat": 3.2}, {"branch": 2, "at": "q = (1/15, 0, 1/3)", "equivalent_wavevectors": 6, "frequency_cm-1": 24, "speed_km_per_s": 2.9, "lifetime_ps": 67, "percent_of_heat": 2.6}, {"branch": 1, "at": "q = (1/15, 0, 0)", "equivalent_wavevectors": 6, "frequency_cm-1": 21, "speed_km_per_s": 3.1, "lifetime_ps": 41, "percent_of_heat": 2.4}, {"branch": 2, "at": "q = (1/15, 0, 0)", "equivalent_wavevectors": 6, "frequency_cm-1": 22, "speed_km_per_s": 3.4, "lifetime_ps": 32, "percent_of_heat": 2.2}, {"branch": 1, "at": "q = (1/15, 1/15, 0)", "equivalent_wavevectors": 6, "frequency_cm-1": 33, "speed_km_per_s": 2.8, "lifetime_ps": 43, "percent_of_heat": 1.4}], "heat_capacity_weighted_anharmonic_linewidth_percent_of_frequency": 3.1, "cubic_forces_at_classical_thermal_displacements_percent_of_harmonic": 19, "four_phonon_percent_of_heat_carrying_phonons_scattering": 8, "tunnelling_percent_of_conductivity": 6}, "ground_state": {"method": "r²SCAN", "program": "dft", "energy_above_hull_meV_per_atom": 55, "magnetic_order": "none"}, "notes_on_the_results": {"notes": ["The conductivity would be 9% higher without four-phonon scattering, and unchanged in the relaxation-time approximation.", "Our own correction for the longest sound waves, which phono3py's mesh samples poorly, gives 10% of the conductivity.", "The grains' walls are taken to scatter every phonon. The conductivity in grains includes 0.24 W/(m K) of tunnelling, which was calculated again with the walls' scattering added to the modes' widths. The values by axis within one grain include tunnelling.", "Tunnelling isn't calculated again for the mean values without four-phonon scattering and with one isotope of each element, but is held at 0.24 W/(m K).", "By the fitted force constants, the lowest optical mode at Γ is 115 cm⁻¹, moving the atoms mostly perpendicular to c, with 45% of its kinetic energy on Ge, 37% on Ca and 19% on F; and the lowest mode of the waves that double the cell, at q = (0, 0, 3/2), is 57 cm⁻¹, moving the atoms mostly perpendicular to c, with 86% of its kinetic energy on Ge and 13% on Ca. A mode can be low because its atoms are heavy, so these shares needn't show which atom is held most loosely.", "A separate calculation of its harmonic spectrum, by frozen waves, found no imaginary mode at its own wavevectors."]}, "run_times": {"this_property": ["Drawing of randomly displaced supercells: 1 s on 4 vCPUs (AMD EPYC).", "r²SCAN single point, 120 runs: from 12 s (18 atoms, 18 k-points) to 37 s (30 atoms, 12 k-points) on 4 vCPUs (Intel Xeon), summing to 49 min.", "r²SCAN single point, 8 runs (30 atoms): from 6 s (20 k-points) to 27 s (36 k-points) on 16 vCPUs, summing to 92 s.", "r²SCAN DFPT permittivity and Born charges with their ground state (6 atoms, 196 k-points, 2,646-point k-mesh for the density and further k-points of its own for the field's response): 3.9 min on 4 vCPUs (Intel Xeon).", "phono3py and FourPhonon, phonon Boltzmann transport with three-phonon scattering and randomly sampled four-phonon processes, after a fit of force constants to given forces (6 atoms, 2,025 three-phonon q-points): 3.2 min on 16 vCPUs (AMD EPYC).", "Together these used 4.8 vCPU-hours."]}}